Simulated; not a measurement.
{"material": "amorphous Fe₆₀P₂₄B₁₀Ta₆", "nominal_atomic_percent": {"B": 10.0, "Fe": 60.0, "P": 24.0, "Ta": 6.0}, "how_its_cells_were_made": "The learned potential PET-OMat-S 1.0 cooled 4 melts of about 100 atoms (starting temperature 2300 to 2400 K) at 64 to 67 K/ps, with its pressure corrected to DFT's, to 45% of their starting temperature, and then to 300 K in a few ps. VASP, in r²SCAN at one k-point, with collinear spin from a ferromagnetic start, then relaxed each glass's atoms and volume at 0 K. So fast a quench leaves more disorder than a real glass has, and the composition may really crystallise or unmix.", "cell": "Number 1 of 4. One cell's values scatter about the glass's.", "atoms_in_the_cell": {"B": 10, "Fe": 60, "P": 24, "Ta": 6}, "structure": {"method": "A learned potential's quench, relaxed in r²SCAN by VASP.", "cubic_cell_side_angstrom": 10.482, "positions_angstrom": {"B": [[2.7, 5.62, 8.44], [4.28, 3.77, 8.49], [8.38, 1.81, 9.1], [6.65, 2.43, 5.17], [7.59, 3.37, 9.39], [2.83, 3.27, 5.95], [4.27, 3.72, 6.75], [2.19, 6.75, 5.02], [5.37, 6.82, 3.67], [8.36, 6.2, 4.51]], "Fe": [[10.33, 6.96, 7.77], [1.84, 7.04, 9.73], [9.6, 8.71, 9.74], [6.5, 6.66, 5.56], [5.79, 4.52, 9.65], [8.91, 7.94, 5.66], [0.8, 5.48, 1.09], [7.33, 4.36, 4.92], [7.06, 8.5, 0.03], [9.53, 3.54, 5.44], [1.01, 2.69, 7.02], [2.94, 8.61, 0.89], [7.98, 7.74, 8.02], [0.05, 10.15, 5.98], [3.47, 3.33, 2.68], [2.21, 1.11, 3.26], [7.41, 4.23, 0.94], [8.42, 5.62, 6.63], [6.6, 3.72, 7.18], [0.51, 8.15, 1.41], [3.19, 4.68, 10.23], [8.33, 5.33, 9.29], [2.59, 0.19, 9.44], [8.37, 2.03, 4.09], [4.56, 5.57, 7.57], [5.24, 7.83, 1.83], [9.13, 0.55, 0.31], [1.14, 9.06, 8.07], [6.93, 5.73, 2.97], [10.35, 0.95, 8.73], [6.34, 3.19, 3.1], [8.77, 6.62, 1.18], [5.0, 9.89, 10.44], [4.67, 5.43, 2.09], [7.35, 10.36, 8.8], [6.72, 9.27, 6.33], [10.48, 5.98, 4.96], [5.03, 8.69, 4.54], [5.63, 8.1, 8.47], [3.97, 2.37, 10.02], [1.22, 1.57, 0.6], [3.34, 7.37, 3.28], [6.23, 0.51, 4.33], [9.09, 3.38, 7.95], [1.88, 5.43, 3.35], [0.87, 4.79, 8.93], [3.38, 2.08, 7.6], [4.47, 2.58, 4.78], [3.9, 9.87, 2.76], [10.31, 1.72, 2.56], [2.1, 5.18, 6.45], [1.63, 3.31, 4.34], [5.64, 1.41, 6.63], [2.53, 9.01, 5.05], [2.68, 7.33, 7.24], [8.03, 0.22, 2.5], [4.55, 6.82, 10.13], [10.25, 9.95, 3.42], [6.73, 1.84, 0.08], [4.94, 1.44, 2.09]], "P": [[10.15, 6.41, 9.97], [0.76, 7.95, 5.9], [6.6, 6.29, 0.72], [10.48, 4.8, 6.95], [3.38, 8.61, 9.17], [1.76, 2.79, 9.27], [1.16, 3.48, 1.97], [2.78, 6.4, 1.29], [0.15, 1.6, 4.87], [8.96, 8.91, 1.52], [5.31, 1.06, 8.81], [8.37, 10.09, 4.79], [3.17, 0.66, 1.06], [9.18, 9.54, 7.63], [6.05, 9.88, 2.04], [0.84, 9.89, 10.46], [4.01, 0.37, 4.86], [10.37, 6.6, 2.83], [5.16, 3.44, 1.07], [8.26, 2.33, 1.81], [4.71, 7.62, 6.44], [1.8, 9.11, 2.9], [1.8, 0.52, 7.22], [6.62, 6.01, 8.04]], "Ta": [[4.19, 5.17, 4.87], [8.28, 1.34, 6.65], [7.41, 8.19, 3.44], [4.09, 9.92, 7.23], [9.82, 3.27, 0.0], [9.34, 4.38, 2.91]]}}, "density": {"method": "The volume that VASP's r²SCAN gave after the learned potential's quench.", "known_error": "Against 31 measured amorphous metals it was 3% high on average, and its root-mean-square error in a change was 9%.", "g_per_cm3": 7.62}}